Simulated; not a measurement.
{"formula": "KSrNb2O6F", "space_group": "Immm", "property": "surface energy and band edges", "of": {"face": "(1 0 0)", "termination": "KSrNb2O6F, with KSrNb2O6F at 1.93 Å beneath it as cut"}, "method": {"name": "r²SCAN on a slab", "program": "dft"}, "notes": ["The slab is bare and stoichiometric. A learned potential (PET-OMat) chose its cut and starting positions, from which r²SCAN relaxed it, with its middle held.", "The remaining notes are on the crystal's structure and ground state.", "The gap in r²SCAN is typically 20 to 30% too narrow, by our tests."], "caution": "Some of these results are doubtful; see the notes after them.", "structure": {"cell": {"a": 3.861, "b": 7.682, "c": 22.413}, "sites": [["K", "4i", 0, 0, 0.2351], ["Sr", "2a", 0, 0, 0], ["Sr", "2d", 0.5, 0, 0.5], ["Nb", "8l", 0, 0.2529, 0.3929], ["O", "4i", 0, 0, 0.4091], ["O", "4j", 0.5, 0, 0.0794], ["O", "8l", 0, 0.248, 0.0847], ["O", "8l", 0, 0.2743, 0.3146], ["F", "4h", 0, 0.2321, 0.5]], "relaxed_in": "r²SCAN", "starting_structure": "a measured one from the Crystallography Open Database", "slab": {"atoms": 198, "thickness_A": 17.4, "surface_cell": {"a": 7.68, "b": 22.41, "gamma": 90.0}}}, "values": {"surface_energy_J_per_m2": null, "ionisation_energy_eV": null, "electron_affinity_eV": null}, "ground_state": {"method": "r²SCAN", "program": "dft", "energy_above_hull_meV_per_atom": 1, "magnetic_order": "none"}, "notes_on_the_results": {"notes": ["More than 3.5 Å below the face, neighbouring atoms move 0.5 Å against each other as the slab relaxes, so it may no longer be a piece of this crystal. So its figures are unreliable, and none is given as a value.", "The cut breaks 4.6 K–O (2.82 Å), 4.6 Nb–O (1.99 Å), 4.6 Sr–F (2.63 to 2.82 Å) and 4.6 Sr–O (2.63 to 2.81 Å) bonds per nm², for the two new faces together."], "on_the_method": {"known_error": "None applies, since it gives no value."}}, "run_times": {"this_property": ["The learned potential PET-OMat, first guess at the structure, which DFT may not use (22 atoms): 15 s on 4 vCPUs (AMD EPYC).", "The learned potential PET-OMat, screening and relaxations of candidate slabs, 5 runs: from 8 s (at most 128 atoms) to 8.6 min (at most 128 atoms, 12 faces) on 16 vCPUs, summing to 17 min.", "r²SCAN relaxation in a fixed cell, 7 runs (cell with vacuum): from 9 s (22 atoms, 15 k-points, 5 steps) to 2.6 min (198 atoms, 10 k-points, 5 steps) on 16 vCPUs (AMD EPYC), summing to 9.0 min.", "r²SCAN single point, 5 runs (22 atoms): from 14 s (8 k-points, cell with vacuum) to 29 s (39 k-points) on 4 vCPUs, summing to 1.8 min.", "r²SCAN single point, 6 runs: from 17 s (44 atoms, 18 k-points, cell with vacuum) to 4.2 min (198 atoms, 24 k-points, cell with vacuum) on 16 vCPUs, summing to 9.0 min.", "r²SCAN single point with band energies, 3 runs (cell with vacuum): from 37 s (44 atoms, 18 k-points, bands at 26 k-points) to 6.0 min (198 atoms, 24 k-points, bands at 10 k-points) on 16 vCPUs (AMD EPYC), summing to 8.7 min.", "r²SCAN single point with band energies (22 atoms, 36 k-points, bands at 1 k-point): 14 s on 4 vCPUs (Intel Xeon).", "HSE06 single point (22 atoms, 36 k-points): 27 s on 16 vCPUs (AMD EPYC).", "HSE06 single point (22 atoms, 8 k-points, cell with vacuum): 19 s on 16 vCPUs (AMD EPYC).", "Together these used 12 vCPU-hours.", "These runs were for 3 cuts of its faces together."]}}